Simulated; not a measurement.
{"formula": "SrCr5S8", "space_group": "Cm", "property": "relaxed structure and formation energy", "method": {"name": "r²SCAN", "program": "dft", "known_error": "On magnetic metals in our tests, it missed measured formation enthalpies by 0.08 eV per atom and volumes by 2% on average. Its competing phases and elements may have used any of our builds. Put on one zero, their energies agreed within 0.13 meV per atom in nine of ten, but about one magnetic run in fifty ended in another state."}, "notes": ["A learned potential took the relaxation's first steps, and DFT finished it. No distortion of lower symmetry was looked for, except any that an order of spins or orbitals brings, so the crystal may be unstable against one.", "The hull is built from a list of measured and predicted phases of these elements, in the same method. Most of those were relaxed by a learned potential and then loosely by DFT, which in a few left the potential's cell as it was.", "In our tests the cohesive energies of 22 transition metals missed by 0.4 eV per atom on average, and a compound carries its elements' errors in proportion.", "The states at the Fermi level are averaged over about 0.1 eV.", "A label such as Cr1 counts that element's sites, in the structure's order.", "Our list of phases has no other structure of this formula, so none was compared.", "Without a U, r²SCAN can turn an insulating sulfide or selenide with moments into a metal, as r²SCAN did GaV₄S₈ in our tests, though most such metals had no gap in HSE06 either.", "r²SCAN can give a metal moments that are too large, or that the real one lacks, and can choose the wrong order.", "r²SCAN's large moments on Cr made several metals' volumes over 5% too large in our tests."], "caution": "Some of these results are doubtful; see the notes after them.", "values": {"formation_energy_eV_per_atom": -1.2, "energy_above_hull_meV_per_atom": 35, "cohesive_energy_eV_per_atom": 4.26, "band_gap_eV": 0.0, "states_at_fermi_level_per_eV_per_atom": 0.27, "unenhanced_sommerfeld_coefficient_mJ_per_K2_per_mol_of_atoms": 0.64, "density_g_per_cm3": 3.94, "volume_Å3_per_atom": 18.18, "magnetic_order": "ferrimagnetic", "kind_of_order_is_decided_in_this_method": false, "net_moment_μB_per_formula_unit": 4.0, "dimensions_of_bonding": 3, "is_polar": true, "nearest_neighbours_Å": {"Cr–S": 2.35, "Sr–S": 3.06}, "neighbours": {"Sr": "10 S (7 at 3.06 to 3.22 and 3 at 3.83 to 3.93 Å), 2 Sr at 3.55 Å and 1 Cr at 3.85 Å [1 more S at 4.50 Å]", "Cr1 and Cr5": "6 S at 2.37 to 2.54 Å and 1 Cr at 2.98 to 3.03 Å [CrS₆ octahedron, angles 83 to 101°]", "Cr2 and Cr4": "6 S at 2.35 to 2.51 Å and 1 Cr at 2.98 to 3.03 Å [CrS₆ octahedron, angles 86 to 97°]", "Cr3": "6 S at 2.35 to 2.45 Å [CrS₆ octahedron, angles 83 to 98°]", "S1": "4 Cr (2 at 2.37 and 2 at 2.42 Å) and 1 Sr at 3.22 Å", "S2 and S7": "5 Cr at 2.42 to 2.54 Å", "S3": "3 Cr (1 at 2.35 and 2 at 2.38 Å) and 2 Sr at 3.83 Å", "S4 and S5": "3 Cr at 2.42 to 2.45 Å and 2 Sr at 3.06 to 3.13 Å", "S6": "3 Cr (1 at 2.35 and 2 at 2.43 Å) and 2 Sr at 3.11 Å", "S8": "4 Cr (2 at 2.35 and 2 at 2.37 Å)"}, "lowest_mixture_of_other_formulas": [{"formula": "Cr3S4", "space_group": "C2/m", "share_of_atoms": 0.5, "formation_energy_eV_per_atom": -1.019, "structure_is_from": "the Materials Project"}, {"formula": "Cr2S3", "space_group": "R-3", "share_of_atoms": 0.357, "formation_energy_eV_per_atom": -1.044, "structure_is_from": "the Materials Project"}, {"formula": "SrS", "space_group": "Fm-3m", "share_of_atoms": 0.143, "formation_energy_eV_per_atom": -2.464, "structure_is_from": "the Materials Project"}], "energy_above_that_mixture_meV_per_atom": 35}, "structure": {"cell": {"a": 17.784, "b": 3.552, "c": 8.408, "beta": 106.62}, "sites": [["Sr", "2a", 0, 0, 0], ["Cr", "2a", 0.1325, 0, 0.4738], ["Cr", "2a", 0.1852, 0, 0.8495], ["Cr", "2a", 0.478, 0, 0.5098], ["Cr", "2a", 0.774, 0, 0.1764], ["Cr", "2a", 0.8223, 0, 0.5458], ["S", "2a", 0.053, 0, 0.6645], ["S", "2a", 0.2428, 0, 0.3588], ["S", "2a", 0.3135, 0, 0.0298], ["S", "2a", 0.4005, 0, 0.7081], ["S", "2a", 0.552, 0, 0.3092], ["S", "2a", 0.6441, 0, 0.0028], ["S", "2a", 0.713, 0, 0.6645], ["S", "2a", 0.9021, 0, 0.3633]], "relaxed_in": "r²SCAN", "before_relaxation": {"source": "a calculated one from the Alexandria database", "space_group": "Cm", "cell": {"a": 18.121, "b": 3.555, "c": 8.408, "beta": 106.94}, "sites": [["Sr", "2a", 0, 0, 0], ["Cr", "2a", 0.125, 0, 0.4784], ["Cr", "2a", 0.1745, 0, 0.8479], ["Cr", "2a", 0.4688, 0, 0.5154], ["Cr", "2a", 0.7668, 0, 0.1885], ["Cr", "2a", 0.8141, 0, 0.5619], ["S", "2a", 0.045, 0, 0.6667], ["S", "2a", 0.2351, 0, 0.3736], ["S", "2a", 0.2989, 0, 0.0356], ["S", "2a", 0.3933, 0, 0.7177], ["S", "2a", 0.545, 0, 0.3194], ["S", "2a", 0.6383, 0, 0.0059], ["S", "2a", 0.7043, 0, 0.6717], ["S", "2a", 0.8908, 0, 0.3764]]}}, "notes_on_the_results": {"notes": ["Through its 10 S, Sr shares faces with 2 Sr and 2 Cr, edges with 6 Cr, and corners with 14 Cr. Through their 6 S, Cr1 and Cr5 each share a face with 1 Cr, edges with 1 Sr and 6 Cr, and corners with 3 Sr and 4 Cr (Cr–S–Cr 125 to 135°). Through their 6 S, Cr2 and Cr4 each share faces with 1 Sr and 1 Cr, edges with 4 Cr, and corners with 4 Sr and 6 Cr (Cr–S–Cr 125 to 135°). Through its 6 S, Cr3 shares edges with 4 Sr and 6 Cr, and corners with 4 Cr (Cr–S–Cr 130°).", "The formation energy is relative to fcc Sr (ferromagnetic in r²SCAN, unlike the real metal; the moments lower that metal by about 8 meV per Sr atom), antiferromagnetic bcc Cr and orthorhombic S₈.", "The magnetic order is undecided, since the lowest states are too close to rank with confidence.", "Any gap is under 0.05 eV. Its Fermi level lies about 0.3 eV above a gap of about 0.6 eV, with 1 electron between them for every 14 atoms."]}, "run_times": {"relaxation_and_ground_state": ["The learned potential PET-OMat, first guess at the structure, which DFT may not use (14 atoms): 8 s on 4 vCPUs (AMD EPYC).", "r²SCAN single point (14 atoms, 60 k-points, spin-polarised): 32 s on 4 vCPUs (AMD EPYC).", "r²SCAN single point, 59 runs (spin-polarised): from 10 s (14 atoms, 192 k-points, light settings) to 90 s (28 atoms, 240 k-points) on 16 vCPUs (AMD EPYC), summing to 25 min.", "r²SCAN relaxation, 7 runs (spin-polarised, 6 steps): from 37 s (14 atoms, 192 k-points) to 68 s (28 atoms, 90 k-points) on 16 vCPUs (AMD EPYC), summing to 5.7 min.", "r²SCAN single point with band energies, 2 runs (14 atoms, 480 k-points, spin-polarised): 44 s (bands at 264 k-points) and 49 s (bands at 22 k-points) on 16 vCPUs (AMD EPYC).", "Together these used 8.7 vCPU-hours."]}}